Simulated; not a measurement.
{"formula": "RbBiMnSe3", "space_group": "P2_1/m", "property": "magnetic ground state among collinear orders", "method": {"name": "r²SCAN+rVV10", "program": "dft", "known_error": "On insulators without a U in our tests, it told rightly whether a magnet has a net moment or is an antiferromagnet in 124 of 135, missed measured ordered moments by 0.4 μB on average, and gave an order to 9 of 22 that really have none. Its competing phases and elements may have used any of our builds. Put on one zero, their energies agreed within 0.13 meV per atom in nine of ten, but about one magnetic run in fifty ended in another state."}, "notes": ["The moments are spins alone, and a site's is that within a sphere whose radius is about 0.4 of its atom's shortest bond.", "The values with spin–orbit coupling rest on a further run, with no atom moved and the spins started along c. All the others leave it out.", "Without spin–orbit coupling, the gap in r²SCAN+rVV10 of a compound of Pb, Bi or Po can be far wider than the real one, as it is in PbTe and Bi₂Te₃.", "With spin–orbit coupling a gap in r²SCAN+rVV10 is usually too narrow, so it needn't be nearer the real one than the gap without."], "caution": "Some of these results are doubtful; see the notes after them.", "structure": {"cell": {"a": 9.446, "b": 4.224, "c": 9.817, "beta": 106.75}, "sites": [["Rb", "2e", 0.1961, 0.25, 0.233], ["Bi", "2e", 0.665, 0.25, 0.1319], ["Mn", "2e", 0.081, 0.25, 0.6015], ["Se", "2e", 0.1186, 0.25, 0.8656], ["Se", "2e", 0.5465, 0.25, 0.8393], ["Se", "2e", 0.809, 0.25, 0.4749]], "relaxed_in": "r²SCAN+rVV10", "starting_structure": "a calculated one from the Alexandria database"}, "values": {"magnetic_order": "antiferromagnetic", "kind_of_order_is_decided_in_this_method": true, "net_moment_μB_per_formula_unit": 0.0, "site_moments_μB": {"Mn": [4.15, -4.15]}, "with_spin_orbit": {"sizes_of_spin_moments_μB": {"Mn": 4.15}}, "without_it_on_the_same_k_points": {"sizes_of_spin_moments_μB": {"Mn": 4.15}}, "list_of_orders": [{"order": "the ground state's order (spins opposed in all of the Mn–Mn pairs at 3.16 Å, none at 8.59 Å and all at 8.83 Å)", "energy_meV_per_magnetic_atom": -166}, {"order": "spins opposed in all of the Mn–Mn pairs at 3.16 Å, all at 8.59 Å and none at 8.83 Å", "energy_meV_per_magnetic_atom": -166}, {"order": "spins opposed in all of the Mn–Mn pairs at 3.16 Å, all at 8.59 Å and all at 8.83 Å", "energy_meV_per_magnetic_atom": -166}, {"order": "spins opposed in all of the Mn–Mn pairs at 3.16 Å, none at 8.59 Å and none at 8.83 Å", "energy_meV_per_magnetic_atom": -166}, {"order": "parallel spins", "energy_meV_per_magnetic_atom": 0}]}, "ground_state": {"method": "r²SCAN+rVV10", "program": "dft", "energy_above_hull_meV_per_atom": 13}, "notes_on_the_results": {"notes": ["By their coarse meshes of k-points, the list's energies can be several meV off.", "Spins are opposed in all of the Mn–Mn pairs at 3.00 Å and in none at 4.22 Å. The spins form (001) layers 1.9 to 7.5 Å apart, two up and two down.", "This is the lowest state found from nine collinear starts. The list's distances and energies, per Mn, are from rougher runs with fewer k-points, on the structure relaxed from parallel spins. With the two compared states relaxed and with the full k-points, this state lies 196 meV per Mn below parallel spins. The list leaves out further states, from −125 up.", "The ground state's band edges weren't searched for again with spin–orbit coupling, so its gap with that may be too wide."]}}